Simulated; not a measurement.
{"formula": "CaMn3Cl8", "space_group": "R-3m", "property": "orbital make-up of the electronic states", "method": {"name": "r²SCAN+U+rVV10 (U = 1.7 eV on Mn), with Löwdin's projections of the states", "program": "our DFT code", "known_error": "In our tests on eleven compounds of Cr to Ni, VASP's U, which acts on other orbitals than our DFT code's, gave the d states 1 to 9 points more of the valence edge, in one made the lowest empty state another band's, and moved the d states' centre up by up to 0.4 eV and the anion's p down by up to 0.6 in the five where those were compared, while another choice of orbitals often changes a share by 10 to 60% of itself."}, "notes": ["Our DFT code projects the states on free atoms' orbitals, made orthogonal by Löwdin's method, and our own script averages over energy, so counts and shares are approximate.", "A shell's centre is the mean energy of the middle 80% of its filled states, over all its element's atoms, and its marks are the means around their 10% and 90% points. Its count includes its share of the bonds, so a formally empty shell has one too.", "Energies are from the valence-band top, and states are counted down to −12 eV, or −17 for Cl 3p. A shell may have gaps between its marks, so its centre is a mean and needn't be a level. Weight in a distant band can pull a mark far out, and the centre too.", "The U lowers the filled states of the shell that it acts on and raises the empty ones, so these figures depend on its size.", "The shares of the highest filled and the lowest empty state are means over any states that are degenerate with them. Those within 0.3 eV can differ, since a flatter band nearby can outweigh that state.", "The rest of the states lies in shells that aren't named, such as most elements' outer s, or in no orbital, as between the atoms. Most metals' empty p shells aren't projected on, so their neighbours' counts and shares take in part of that weight.", "The empty d shell of Ca is projected on for the shares, and not for the counts.", "The d shell of Ca is wide enough to take in part of the neighbours' states, so its weight in the filled states can be too high.", "The remaining notes are on the crystal's structure and ground state.", "In our tests on five chlorides and bromides, the gap in r²SCAN with a U was up to 1.5 eV too narrow.", "r²SCAN+U+rVV10 can choose the wrong magnetic order, or give one to a crystal that really has none."], "caution": "The crystal's structure or ground state is in some doubt; see the notes after the results.", "values": {"filled_shells": {"Mn 3d": {"electrons_per_atom": 5.2, "centre_eV": -2.75, "lower_mark_eV": -4.1, "upper_mark_eV": -0.6}, "Cl 3p": {"electrons_per_atom": 5.7, "centre_eV": -2.36, "lower_mark_eV": -3.9, "upper_mark_eV": -0.9}}, "shares_within_0.3_eV_of_the_valence_band_top_percent": {"Cl 3p": 65, "Mn 3d": 34, "the rest": 1}, "shares_within_0.3_eV_of_the_conduction_band_bottom_percent": {"Mn 3d": 84, "Ca 3d": 4, "Cl 3p": 2, "the rest": 10}, "shares_of_the_highest_filled_state_percent": {"Cl 3p": 66, "Mn 3d": 34}, "shares_of_the_lowest_empty_state_percent": {"Mn 3d": 79, "Ca 3d": 8, "Cl 3p": 2, "the rest": 10}}, "structure": {"cell": {"a": 7.57, "c": 17.396}, "sites": [["Ca", "3a", 0, 0, 0], ["Mn", "9e", 0.5, 0, 0], ["Cl", "6c", 0, 0, 0.2538], ["Cl", "18h", 0.1576, 0.8424, 0.5862]], "relaxed_in": "r²SCAN+U+rVV10 (U = 1.7 eV on Mn)", "starting_structure": "a calculated one from the Alexandria database"}, "ground_state": {"method": "r²SCAN+U+rVV10", "program": "our DFT code", "energy_above_hull_meV_per_atom": 20, "magnetic_order": "antiferromagnetic", "kind_of_order_is_decided_in_this_method": false}, "notes_on_the_results": {"notes": ["The remaining notes are on the crystal's structure and ground state.", "The crystal's relaxation began in space group C2/m with 12 atoms in the primitive cell, and ended within 0.03 Å of the higher symmetry of space group R-3m.", "The magnetic order is undecided, since the lowest states are too close to rank with confidence.", "The gap depends on the order: in r²SCAN+U+rVV10 and on the same k-points, another state, with a net moment of 15.0 μB per formula unit, has a gap that is 0.19 eV narrower."]}, "run_times": {"this_property": ["Our DFT code, r²SCAN+U+rVV10 single point with density of states, 2 runs (24 atoms, 4×4×4 k-mesh, 9×9×9 k-mesh for the density of states, spin-polarised): 2.0 to 2.1 min each on 16 vCPUs (Intel Xeon).", "Of these, the runs added for the analysis of the shells (methods run: r²SCAN+U+rVV10) used 33 vCPU-minutes.", "Of these, the runs added for the analysis of the band edges (methods run: r²SCAN+U+rVV10) used 33 vCPU-minutes.", "A calculation may also rest on runs that weren't added for it."]}}